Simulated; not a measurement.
{"title": "On bare hexagonal La₂O₃(0001), one La atom takes 2 acnac", "sort": "removal by an acid", "process": "A model of a step in thermal atomic layer etching. Materials and reagents are varied systematically, so this pair needn't be a known or workable etch.", "surface": "bare hexagonal La₂O₃(0001). The reacting atom is one of the top La atoms, chosen for its low coordination. It starts with 6 O as neighbours.", "notation": "Each energy is that of its equation's right side less the left, so it's negative where energy is released. What isn't in square brackets is a gas. acnac is 4-iminopent-2-en-2-olate.", "series": [{"series": "On oxides, a metal atom takes 2 acnac", "what_changes": "the surface", "here": "bare hexagonal La₂O₃(0001)"}, {"series": "On bare hexagonal La₂O₃(0001), one La atom takes 2 of an anionic ligand", "what_changes": "the ligand", "here": "acnac"}, {"series": "On bare hexagonal La₂O₃(0001), one La atom takes one acnac after another", "what_changes": "their number", "here": 2}], "method": {"slab": "The slab was cut from the bulk crystal, with 2 layers of five planes, of which the lowest is held. Its back is bare and relaxed. For this record DFT relaxed all but the 45 held atoms of the slab's 90 (La₃₆O₅₄), in a periodic cell of 11.79 by 11.79 Å at 120° (1.20 nm²) that is 30 Å high.", "dft": "Plane-wave PAW DFT in our DFT code, with a cutoff of 570 eV (around which the plane waves fade out), a 2×2 mesh of k-points shifted from Γ by 0.5 and 0.5 of a step, Gaussian smearing of 0.02 eV and a dipole correction. Each gas is one molecule in a box, at the same cutoff. Structures were converged on r²SCAN+rVV10's own forces, to 0.03 eV/Å unless a doubt says otherwise, by our optimiser, in which a learned potential only chooses the next point. Each energy is then a single point with a search for lower electronic states, magnetic ones included. The values in HSE06-D3(BJ), rev-vdW-DF2, RPBE and ωB97M-V are such single points on r²SCAN+rVV10's structures, and not those methods' own minima or saddles. RPBE has no dispersion term, so can put a state that dispersion binds, as it does a large adsorbed molecule, far too high.", "search": "Each changed surface was searched with the potential PET-MAD-S 1.6, learned from r²SCAN without spin, with D3(BJ) added, in 432 relaxations from random starts, short hot dynamics, ligands placed anew, hops of anions and hops of protons. Only forms in which every ligand is whole and bonded to the reacting atom, and no other metal atom has moved by over 1.6 Å, were counted. Those counts include a deeper search, from new starts and with more moves of anions, for the surface with 1 acnac on its La atom and 1 H on its O atoms and the surface with 2 acnac on its La atom and 2 H on its O atoms. Molecules' shapes and spins were searched with the learned potential OrbMol-v2. DFT relaxed the lowest one or few of each, and its own lowest is given. A lower form may exist."}, "known_errors": ["This sort missed our check against whether acetylacetone etches oxide powders continuously, a little or not at all, which tests only an order. Over 9 cases, the energy of an atom's whole removal from one flat face in r²SCAN+rVV10 put 7 of 20 like pairs (35%) in the measured order, where the mark was 75% and chance gives 50%. So these energies alone don't tell which oxides an acid etches. No other acid was tested. Split afterwards, 4 of 6 pairs of one valence were right, but only 3 of the other 14. The likely reason is that these energies lack the entropy of the gas that is used up, and so favour a metal that takes more ligands.", "A search with twice the effort and another seed led DFT to a form of one of the changed surfaces over 0.1 eV lower in 11 of 46 repeated cases (by up to 1.33 eV). Those repeats were made without any deeper search. On halides, slabs with 1.5 to 2.1 times the atoms changed 12 cases' energies by 0.076 eV on average (2.1% of their mean size), and by at most 0.22. VASP, on the same structures and where it found the same total moments, changed 26 cases' energies by 0.035 eV on average (1.3% of their mean size), and by at most 0.18. A finer k-mesh changed 24 cases' energies by 0.007 eV on average (0.2% of their mean size), and by at most 0.08.", "With two or more ligands on the atom, one search alone can miss a far lower form. ", "Molecules and crystals passed our check of the changes between like cases, against measured or tabulated enthalpies, which include the vibrations that these energies lack. r²SCAN+rVV10's mean errors, with their shares of the enthalpies' mean size, were 0.17 eV (5%) for 19 sublimations of halides, 0.10 eV (9%) for 13 gaseous dimers and adducts, 0.31 eV (33%) for 9 gas reactions that each exchange two to four F for Cl (half of it from InF₃ alone) and 0.33 eV (35%) for 4 reactions that form gaseous acetylacetonates. In the first two groups its values mostly lie above the enthalpies. On r²SCAN+rVV10's structures the four shares were 4, 8, 50 and 52% in HSE06-D3(BJ); 11, 10, 39 and 46% in rev-vdW-DF2; 43, 42, 41 and 53% in RPBE; 4, 5, 35 and 24% in ωB97M-V.", "Energies are electronic ones, extrapolated to no smearing, with no zero-point, thermal or entropy terms and no spin–orbit coupling. They hold for this slab and coverage, and the slab's size wasn't varied for this case.", "These are differences between minima. No barrier was calculated, nor any decomposition of the ligands, and each gas is the one written molecule, though some would condense or form larger ones."], "doubts": ["Some of these results are doubtful; see the notes after them."], "values": [{"quantity": "energy to take up the last ligand from its acid", "definition": "[the surface with 1 acnac on its La atom and 1 H on its O atoms] + Hacnac → [the surface with 2 acnac on its La atom and 2 H on its O atoms]", "eV": {"r²SCAN+rVV10": -1.78, "HSE06-D3(BJ)": -1.98, "rev-vdW-DF2": -1.44, "RPBE": 0.1, "ωB97M-V": -1.9}, "agreement": "The 4 methods with dispersion agree on the sign, and span 0.54 eV, or 30% of r²SCAN+rVV10's value. RPBE, without dispersion, has the opposite sign to r²SCAN+rVV10."}], "states": {"about": "All of these are r²SCAN+rVV10's, unless a key names another method. An atom's number is its place in the cell, and a bonded neighbour is any atom within about 1.3 times the sum of the covalent radii. A slab's gap and edges are those of the whole thin slab at its k-points, surface states and underside included, so they aren't the material's own. Those points omit Γ, so they can overstate even the slab's gap, and serve only to compare states. The dipole is the whole cell's, and is positive where its positive end is on top. Numbers differ from state to state. Positions are those of the reacting atom, its ligands and their bonded neighbours, or of the atoms around a vacancy, with the vacuum along +z.", "each": [{"state": "the starting surface", "formula": "La₃₆O₅₄", "bonded_neighbours_Å": {"La78": "O87 2.35, O90 2.35, O86 2.35, O69 2.72, O70 2.72, O72 2.72"}, "bonds_that_tie_it_to_the_surface_Å": {"La78": [2.35, 2.35, 2.35, 2.72, 2.72, 2.72]}, "bader_charges_e": {"La78": 2.09}, "gap_eV": {"r²SCAN+rVV10": 4.45, "HSE06-D3(BJ)": 5.39}, "band_edges_from_the_vacuum_eV": {"r²SCAN+rVV10": {"highest_filled": -5.74, "lowest_empty": -1.29}, "HSE06-D3(BJ)": {"highest_filled": -6.37, "lowest_empty": -0.98}}, "dipole_e_Å": 0.01}, {"state": "the surface with 1 acnac on its La atom and 1 H on its O atoms", "formula": "La₃₆C₅H₉NO₅₅", "other_starts_relaxed_by_dft_lie_higher_by_eV": [0.02, 0.02, 0.02], "bonded_neighbours_Å": {"La78": "O87 2.33, O86 2.34, O91 2.57, O90 2.61, O72 2.85, O69 2.86, O70 2.87, N97 2.69", "H106": "O90 0.96"}, "bonds_that_tie_it_to_the_surface_Å": {"La78": [2.33, 2.34, 2.61, 2.85, 2.86, 2.87]}, "ligands'_bonds_to_metal_atoms_Å": ["acnac: O91–La74 2.94, O91–La75 2.95, O91–La78 2.57, N97–La76 3.02, N97–La78 2.69"], "rise_from_its_starting_place_Å": 0.15, "bader_charges_e": {"La78": 2.14, "O91": -1.27, "N97": -1.29, "sum over the ligands": -0.8}, "gap_eV": {"r²SCAN+rVV10": 3.18, "HSE06-D3(BJ)": 4.09}, "dipole_e_Å": 0.36}, {"state": "the surface with 2 acnac on its La atom and 2 H on its O atoms", "formula": "La₃₆C₁₀H₁₈N₂O₅₆", "other_starts_relaxed_by_dft_lie_higher_by_eV": [0.01, 0.05, 0.06], "bonded_neighbours_Å": {"La78": "O87 2.38, O72 2.39, O86 2.39, O91 2.59, O90 2.67, O108 2.90, O70 2.93, N97 2.72", "H106": "O90 0.96", "H107": "O82 0.96"}, "bonds_that_tie_it_to_the_surface_Å": {"La78": [2.38, 2.39, 2.39, 2.67, 2.93]}, "ligands'_bonds_to_metal_atoms_Å": ["acnac: O91–La74 2.77, O91–La78 2.59, N97–La76 3.05, N97–La78 2.72", "acnac: O108–La78 2.90, O108–La81 2.65, C109–La77 3.03, N114–La80 3.00, N114–La81 2.70"], "rise_from_its_starting_place_Å": 0.23, "bader_charges_e": {"La78": 2.16, "O91": -1.28, "N97": -1.28, "O108": -1.27, "N114": -1.28, "sum over the ligands": -1.63}, "gap_eV": {"r²SCAN+rVV10": 2.93, "HSE06-D3(BJ)": 3.94}, "band_edges_from_the_vacuum_eV": {"r²SCAN+rVV10": {"highest_filled": -4.67, "lowest_empty": -1.74}, "HSE06-D3(BJ)": {"highest_filled": -5.28, "lowest_empty": -1.35}}, "dipole_e_Å": 0.6}, {"state": "Hacnac", "formula": "C₅H₉NO", "bonded_neighbours_Å": {"H1": "N8 1.02"}, "bader_charges_e": {"H1": 0.51, "O2": -1.21, "N8": -1.28}}]}, "notes_on_the_results": {"doubts": ["In the surface with 2 acnac on its La atom and 2 H on its O atoms the ligands come within 2.2 Å of their periodic images, so its energy is that of a crowded layer."]}, "run_times": ["r²SCAN+rVV10 relaxation in our DFT code, with the learned potential PET-MAD choosing the steps, 9 runs (90 to 122 atoms): 78 to 565 s each on 16 vCPUs (AMD EPYC, AMD EPYC 9755, Intel Xeon, Intel Xeon 6975P-C).", "r²SCAN+rVV10 single point in our DFT code, with a search for lower electronic states, 9 runs (90 to 122 atoms): 175 to 450 s each on 16 vCPUs (AMD EPYC, Intel Xeon).", "search for low forms with the learned potential PET-MAD and D3(BJ), 6 runs (92 to 122 atoms): 1,424 to 4,016 s each on 16 vCPUs (AMD EPYC).", "search for low forms with the learned potential PET-MAD and D3(BJ) (90 atoms): 1,950 s on 32 vCPUs (AMD EPYC).", "rev-vdW-DF2 single point in our DFT code, with a search for lower electronic states, 3 runs (90 to 122 atoms): 117 to 261 s each on 16 vCPUs (AMD EPYC, Intel Xeon).", "RPBE single point in our DFT code, with a search for lower electronic states, 3 runs (90 to 122 atoms): 113 to 293 s each on 16 vCPUs (AMD EPYC, AMD EPYC 9755, Intel Xeon).", "HSE06-D3(BJ) single point in our DFT code, with a search for lower electronic states (90 atoms): 36 s on one H200.", "ωB97M-V single point in our DFT code, with a search for lower electronic states (90 atoms): 90 s on one H200.", "HSE06-D3(BJ) single point in our DFT code, with a search for lower electronic states, 2 runs (106 to 122 atoms): 29 to 32 s each on one H100.", "ωB97M-V single point in our DFT code, with a search for lower electronic states, 2 runs (106 to 122 atoms): 100 to 102 s each on one H100.", "search for a molecule's low forms with the learned potential OrbMol-v2 (16 atoms): 68 s on 8 vCPUs (Intel Xeon).", "r²SCAN+rVV10 relaxation of a molecule in our DFT code, with the learned potential OrbMol-v2 choosing the steps (16 atoms): 30 s on 16 vCPUs (AMD EPYC).", "r²SCAN+rVV10 single point of a molecule in our DFT code, with a search for lower electronic states (16 atoms): 53 s on 8 vCPUs (AMD EPYC).", "rev-vdW-DF2 single point of a molecule in our DFT code, with a search for lower electronic states (16 atoms): 33 s on 8 vCPUs (AMD EPYC).", "RPBE single point of a molecule in our DFT code, with a search for lower electronic states (16 atoms): 18 s on 8 vCPUs (AMD EPYC).", "HSE06-D3(BJ) single point of a molecule in our DFT code, with a search for lower electronic states (16 atoms): 19 s on one H200.", "ωB97M-V single point of a molecule in our DFT code, with a search for lower electronic states (16 atoms): 20 s on one H200."]}